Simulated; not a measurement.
{"formula": "Ca7Ni4Sn13", "space_group": "P4/m", "property": "surface energy and work function", "of": {"face": "(1 0 0)", "terminations": ["half a plane of Ca, with Ca at 0.10 Å and Sn at 0.61 Å beneath it as cut", "half a plane of Ca, with Sn at 1.60 Å beneath it as cut"]}, "method": {"name": "r²SCAN on a slab", "program": "dft", "known_error": "In our r²SCAN tests, work functions were 0.2 eV too low on average and up to 0.7 (37 faces of 16 crystals), and five elements' mean surface energies within 21% of measurement; compounds' are untested."}, "notes": ["The slab has no spin, so any moment that Ni would take up at the face is left out.", "The surface stress is rough: in our test on one face of a metal, it went from 0.8 to 1.9 N/m with the mesh and the thickness.", "The cut leaves half of one plane on each side, and a face that ends in a whole plane can have very different values.", "The cut breaks 22.4 Ca–Sn (3.18 to 3.57 Å), 5.8 Ca–Ni (3.42 to 3.67 Å), 3.9 Ca–Ca (3.72 Å), 3.9 Sn–Sn (2.87 to 3.22 Å) and 1.9 Ni–Sn (2.54 Å) bonds per nm², for the two new faces together.", "The slab's two sides differ, so its energy and stress are their means, and any pair of numbers is in the order of the terminations.", "The slab is bare and stoichiometric. A learned potential (PET-OMat) chose its cut and starting positions, from which r²SCAN relaxed it, with its middle held. A reconstruction may have been missed, and no other thickness was tried.", "The values leave out spin–orbit coupling."], "values": {"mean_surface_energy_J_per_m2": 0.81, "work_function_eV": [3.09, 3.21], "mean_tensile_surface_stress_averaged_over_directions_N_per_m": 0.7, "outer_atoms_move_out_from_slab_middle_A": [{"Ca": -0.16}, {"Ca": -0.41}]}, "structure": {"cell": {"a": 11.209, "c": 4.586}, "sites": [["Ca", "1a", 0, 0, 0], ["Ca", "2f", 0, 0.5, 0.5], ["Ca", "4k", 0.3299, 0.3386, 0.5], ["Ni", "4j", 0.1194, 0.7255, 0], ["Sn", "1c", 0.5, 0.5, 0], ["Sn", "4j", 0.1104, 0.2844, 0], ["Sn", "4j", 0.2134, 0.5192, 0], ["Sn", "4k", 0.076, 0.8091, 0.5]], "relaxed_in": "r²SCAN", "starting_structure": "a measured one from the Crystallography Open Database", "slab": {"atoms": 48, "thickness_A": 11.2, "surface_cell": {"a": 9.17, "b": 11.21, "gamma": 90.0}}}, "ground_state": {"method": "r²SCAN", "program": "dft", "energy_above_hull_meV_per_atom": 1, "magnetic_order": "none"}, "notes_on_the_results": {"notes": ["Another cut of this face gives 0.8 J/m², as the mean of its two sides.", "Another cut of this face gives 0.82 J/m²."]}, "run_times": {"this_property": ["The learned potential PET-OMat, first guess at the structure, which DFT may not use (24 atoms): 12 s on 4 vCPUs (AMD EPYC).", "The learned potential PET-OMat, screening and relaxations of candidate slabs, 3 runs (at most 112 atoms): from 2.1 min (1 face) to 5.9 min (13 faces) on 16 vCPUs (AMD EPYC), summing to 11 min.", "r²SCAN relaxation in a fixed cell, 6 runs (cell with vacuum): from 61 s (24 atoms, 32 k-points, 5 steps) to 4.5 min (96 atoms, 9 k-points, 6 steps) on 16 vCPUs (AMD EPYC), summing to 19 min.", "r²SCAN single point, 11 runs: from 55 s (24 atoms, 60 k-points, cell with vacuum) to 4.2 min (96 atoms, 20 k-points, cell with vacuum) on 16 vCPUs (AMD EPYC), summing to 24 min.", "Together these used 14 vCPU-hours.", "These runs were for 6 cuts of its faces together."]}}